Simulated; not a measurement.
{"material": "amorphous SiO₂/largely crystalline HfO₂ with an oxide layer of Tm, at 10.9×10¹⁴ cations/cm²", "family": "thinner and thicker dipole layers between amorphous silica and largely crystalline hafnia", "design": {"dopant": "Tm", "codopant": null, "share": 50, "cations": 12}, "added_cations_1e14_per_cm2": {"Tm": 10.88}, "method": "Learned potentials made this structure. NEP89 quenched the two films, and PET-MAD relaxed them, and then, with every mass set to 25 u, melted the middle of the stack at 5000 K, held it at 3200 K for 4.5 ps, cooled it to 1400 K in 9 ps and then to 100 K, and relaxed it. r²SCAN in our DFT code at 500 eV (PAW, Γ point, dipole correction) then relaxed it for up to 12 steps, towards 0.12 eV/Å. Atoms tagged 0 stayed where the potentials put them, and those tagged 2 moved as one body. The undoped stacks' and crystalline oxides' values were calculated beforehand in our DFT code, with the same PAW files. A threshold shift is the vacuum step of a blank, which is the same stack with a layer of HfO₂, less this stack's. The learned potential is poor for open 4f shells, so it melted Lu in place of Tm, and only the DFT relaxation tells the two apart. There Tm is trivalent, with its 4f electrons held in the core, so their levels are left out of the gap. The blank's layer has as many cations as this one. What HSE06 adds to the blank is taken from a blank with eight. No cell was tested for whether bonds still join the silica to the hafnia.", "check_against_measurements": "At this dose the method failed its check. With La, Al and Y, mean shifts from the blank were 0.37 V off, where predicting no shift gives 0.29, though the three came out in the measured order. From the stack with no layer, which wasn't the check's zero, they were 0.20 V off. The measured values were interpolated or scaled from other doses, and the other elements and quantities are unchecked at this one. No measured shift was compared for Tm.", "limits": "There is no silicon channel, gate metal or fixed charge, and the layer was put at the interface by hand. The potentials have no explicit long-range electrostatics. PET-MAD's energies favour large dipoles more than r²SCAN's do, so it probably exaggerates differences between layers. The slab's free faces can set its gap. The melt's height is fixed by an assumed volume for each oxide, which the added thickness mostly repeats.", "note": "This is one small glass. Its step scatters from glass to glass by 0.6 to 1.2 V, depending on the layer, so only the mean of many is a prediction. A state's shares are as our DFT code divides it among the atoms, and another division would give other shares.", "caution": "Some of these results are doubtful; see the notes after them.", "zero_of_the_shifts": "The blank only adds HfO₂ to HfO₂, which should shift nothing, yet its vacuum step lies 0.41 ± 0.05 V from that of the stack with no layer, for an unknown cause. So the zero of these shifts is unsure by about that much, and those from the blank were mostly more negative than the measured ones. This layer's mean shift is negative from the blank and positive from the stack with no layer, so the calculation doesn't show which way it moves a threshold.", "threshold_shift_of_all_cells_V": {"mean": -0.392, "standard_error": 0.08, "cells": 128, "mean_from_the_stack_with_no_layer": 0.018}, "r2SCAN": {"vacuum_step_hafnia_less_silica_eV": -1.506, "slab_gap_eV": 3.478, "highest_filled_state_shares": {"O": 0.94, "Si": 0.01, "Hf": 0.0, "Tm": 0.04}, "lowest_empty_state_shares": {"O": 0.39, "Si": 0.0, "Hf": 0.61, "Tm": 0.0}, "threshold_shift_V": -1.041, "largest_force_left_eV_per_angstrom": 0.639, "dopants": {"Tm": {"effective_coordination_number": 5.1, "oxygen_bond_angstrom": 2.209, "share_of_its_oxygens_on_Si": 0.48, "share_of_its_oxygens_on_Hf": 0.48}}, "Si_O_Si_bridges": 39, "oxygens_on_one_Si": 18, "O_O_bonds": 0}, "structure_from_the_learned_potentials": {"cell_angstrom": [10.5, 10.5, 30.0], "elements": "O O Si O O O O Si Si O O Si O O O Si O O Si Si Si O O Si O O O Si O O Si Si O O O O O Si Si O O O Si Si O O Si O O Si O O O O O O O O O Si O Si Si O O O O Si Si O O Si Hf O O O Hf Hf O O O Hf O Hf O Hf Hf O O Hf Hf O O O O Hf O O O O Hf Hf O Hf Hf O O O O O O O O O Hf Hf Hf Hf O O O O O Hf O O Hf O O O O Hf O O O Hf Hf O O O Hf O O O Tm O O Tm O O O Tm O O Tm O O Tm O O Tm O O Tm Tm O O Tm Tm Tm O Tm O O", "tags": "100010111010110001101101111100110011101101010001000101011110010100001000112212121111212222222122211212122112112211121222122111111112122211221221111111111111111111111111111111", "positions_angstrom": [[9.243, 4.359, 11.955], [0.514, 7.755, 7.883], [7.578, 5.099, 5.921], [5.448, 2.96, 7.276], [9.842, 0.946, 11.085], [6.96, 9.418, 5.704], [9.696, 10.453, 15.058], [7.3, 2.258, 15.864], [2.634, 0.542, 9.379], [1.35, 4.02, 5.337], [1.386, 8.846, 13.461], [0.034, 3.964, 6.321], [1.304, 1.504, 9.302], [4.036, 9.44, 14.09], [3.249, 5.728, 5.567], [6.077, 6.374, 8.175], [7.47, 6.648, 5.348], [10.008, 5.838, 9.754], [10.258, 1.625, 9.661], [3.808, 7.034, 6.331], [5.077, 5.056, 10.554], [7.202, 1.359, 10.575], [5.039, 7.69, 5.502], [8.329, 0.388, 11.296], [6.009, 6.154, 9.763], [9.872, 3.19, 9.665], [5.196, 10.132, 10.105], [8.284, 10.208, 14.415], [6.71, 7.757, 7.608], [0.316, 5.029, 7.513], [6.622, 0.068, 9.639], [10.268, 7.151, 16.143], [4.504, 6.445, 7.705], [2.979, 3.756, 7.408], [6.608, 2.236, 17.315], [2.745, 0.235, 10.947], [7.161, 0.676, 15.276], [4.164, 3.02, 8.232], [10.122, 4.451, 10.652], [8.086, 0.238, 12.876], [4.05, 3.232, 5.084], [1.955, 6.238, 9.4], [5.555, 2.891, 5.669], [0.408, 7.648, 13.088], [9.461, 0.794, 8.515], [3.743, 1.508, 8.641], [9.966, 0.881, 6.986], [7.837, 9.6, 10.372], [0.534, 10.145, 6.673], [2.902, 4.169, 5.817], [2.411, 9.718, 8.413], [9.461, 7.832, 12.46], [6.595, 4.036, 5.157], [5.971, 4.62, 11.782], [0.008, 2.388, 6.709], [7.388, 8.804, 14.452], [3.173, 9.024, 17.4], [1.541, 6.726, 12.172], [3.707, 5.761, 11.246], [0.559, 6.25, 8.524], [9.084, 4.483, 5.756], [3.997, 10.437, 17.691], [1.488, 8.949, 7.327], [4.522, 3.912, 9.554], [8.576, 0.774, 6.176], [6.12, 1.372, 5.494], [6.996, 5.216, 7.457], [7.029, 0.372, 6.43], [2.092, 5.778, 10.956], [2.605, 8.134, 6.441], [6.599, 0.377, 8.055], [6.583, 7.89, 5.984], [1.423, 1.75, 19.037], [5.223, 8.929, 20.648], [6.417, 5.447, 24.907], [1.498, 0.199, 23.101], [3.957, 3.491, 20.767], [2.609, 8.946, 23.383], [8.009, 0.384, 19.242], [9.275, 3.697, 22.903], [5.539, 10.136, 18.049], [7.016, 6.638, 15.67], [3.214, 0.498, 19.009], [9.285, 3.809, 20.802], [3.974, 1.949, 24.872], [1.231, 9.016, 18.486], [0.022, 0.196, 24.489], [4.028, 0.2, 22.907], [9.223, 1.949, 24.863], [2.612, 1.949, 23.392], [7.859, 5.446, 23.38], [9.222, 5.452, 24.859], [6.418, 8.942, 24.908], [7.988, 5.434, 21.264], [1.166, 1.947, 24.916], [5.273, 0.193, 24.492], [4.025, 3.696, 22.908], [8.728, 7.413, 16.428], [0.683, 8.418, 16.614], [6.744, 3.694, 23.101], [3.795, 7.283, 20.637], [5.272, 7.194, 24.486], [10.473, 5.355, 20.316], [5.273, 3.695, 24.493], [7.86, 1.946, 23.385], [5.06, 6.659, 19.129], [2.493, 7.233, 18.995], [1.495, 3.697, 23.102], [5.338, 1.568, 20.49], [8.053, 2.022, 21.241], [9.272, 7.196, 22.896], [6.745, 0.195, 23.098], [3.195, 5.408, 21.204], [5.584, 7.857, 16.537], [6.867, 2.134, 19.287], [0.02, 3.697, 24.491], [3.824, 6.997, 17.243], [2.609, 5.448, 23.386], [1.164, 5.449, 24.91], [9.276, 0.2, 22.901], [8.126, 3.763, 19.156], [4.023, 7.194, 22.902], [6.417, 1.943, 24.912], [4.048, 0.098, 20.885], [10.479, 2.234, 20.407], [8.125, 5.908, 14.168], [9.347, 0.379, 20.759], [2.826, 1.805, 21.311], [6.759, 3.23, 14.689], [5.63, 6.349, 14.128], [2.736, 8.953, 21.232], [0.02, 7.196, 24.483], [8.357, 9.003, 21.159], [1.492, 7.197, 23.091], [3.975, 8.945, 24.858], [7.859, 8.946, 23.378], [6.747, 5.411, 18.985], [2.634, 3.417, 19.343], [6.743, 7.196, 23.09], [1.166, 8.944, 24.908], [9.254, 7.076, 20.681], [9.224, 8.947, 24.853], [3.973, 5.449, 24.863], [0.252, 6.771, 14.555], [2.182, 2.591, 13.093], [7.792, 7.108, 19.288], [4.244, 1.981, 12.824], [6.856, 9.011, 19.327], [0.316, 5.8, 16.858], [3.977, 0.612, 16.256], [5.615, 3.921, 19.746], [7.318, 7.347, 12.641], [3.034, 7.133, 15.364], [3.161, 4.352, 13.851], [5.539, 9.733, 15.512], [6.621, 5.305, 17.069], [1.771, 1.175, 14.511], [3.951, 7.35, 13.338], [0.539, 3.607, 14.45], [8.848, 2.667, 15.817], [4.477, 10.411, 12.041], [5.464, 8.313, 12.222], [1.278, 4.348, 11.128], [2.126, 9.726, 15.205], [1.369, 5.029, 18.562], [1.14, 0.398, 17.431], [0.722, 3.039, 17.709], [0.274, 1.794, 15.901], [8.96, 4.051, 14.0], [1.855, 5.223, 15.275], [10.356, 7.923, 19.324], [5.151, 3.781, 13.482], [0.576, 10.4, 19.883], [3.004, 5.2, 17.135]]}, "structure_after_r2SCAN": {"cell_angstrom": [10.5, 10.5, 30.0], "elements": "O O Si O O O O Si Si O O Si O O O Si O O Si Si Si O O Si O O O Si O O Si Si O O O O O Si Si O O O Si Si O O Si O O Si O O O O O O O O O Si O Si Si O O O O Si Si O O Si Hf O O O Hf Hf O O O Hf O Hf O Hf Hf O O Hf Hf O O O O Hf O O O O Hf Hf O Hf Hf O O O O O O O O O Hf Hf Hf Hf O O O O O Hf O O Hf O O O O Hf O O O Hf Hf O O O Hf O O O Tm O O Tm O O O Tm O O Tm O O Tm O O Tm O O Tm Tm O O Tm Tm Tm O Tm O O", "tags": "100010111010110001101101111100110011101101010001000101011110010100001000112212121111212222222122211212122112112211121222122111111112122211221221111111111111111111111111111111", "positions_angstrom": [[9.247, 4.347, 11.885], [0.514, 7.755, 7.883], [7.578, 5.099, 5.921], [5.448, 2.96, 7.276], [9.602, 0.922, 11.06], [6.96, 9.418, 5.704], [9.825, 10.024, 14.956], [7.402, 1.746, 15.665], [2.659, 0.526, 9.4], [1.35, 4.02, 5.337], [1.264, 8.589, 13.421], [0.034, 3.964, 6.321], [1.276, 1.424, 9.489], [4.048, 9.107, 13.798], [3.249, 5.728, 5.567], [6.077, 6.374, 8.175], [7.47, 6.648, 5.348], [10.0, 5.829, 9.729], [10.199, 1.591, 9.695], [3.808, 7.034, 6.331], [5.147, 5.01, 10.522], [6.794, 0.784, 10.823], [5.039, 7.69, 5.502], [8.248, 0.012, 11.203], [6.061, 6.117, 9.751], [9.813, 3.15, 9.62], [5.153, 9.502, 9.804], [8.441, 9.69, 14.306], [6.71, 7.757, 7.608], [0.316, 5.029, 7.513], [6.55, -0.346, 9.497], [10.464, 6.622, 16.06], [4.504, 6.445, 7.705], [2.979, 3.756, 7.408], [6.599, 1.672, 17.046], [2.956, 0.307, 10.976], [7.263, 0.19, 15.029], [4.164, 3.02, 8.232], [10.132, 4.418, 10.58], [8.22, -0.444, 12.727], [4.05, 3.232, 5.084], [1.978, 6.231, 9.351], [5.555, 2.891, 5.669], [0.437, 7.3, 13.045], [9.461, 0.794, 8.515], [3.743, 1.508, 8.641], [9.966, 0.881, 6.986], [7.973, 9.386, 10.015], [0.534, 10.145, 6.673], [2.902, 4.169, 5.817], [2.411, 9.718, 8.413], [9.5, 7.38, 12.384], [6.595, 4.036, 5.157], [6.067, 4.627, 11.761], [0.008, 2.388, 6.709], [7.594, 8.276, 14.443], [3.459, 8.407, 17.263], [1.645, 6.502, 12.139], [3.757, 5.671, 11.146], [0.559, 6.25, 8.524], [9.084, 4.483, 5.756], [4.079, 9.877, 17.614], [1.488, 8.949, 7.327], [4.591, 3.838, 9.57], [8.576, 0.774, 6.176], [6.12, 1.372, 5.494], [6.996, 5.216, 7.457], [7.029, 0.372, 6.43], [2.138, 5.645, 10.856], [2.605, 8.134, 6.441], [6.599, 0.377, 8.055], [6.583, 7.89, 5.984], [1.409, 1.125, 18.869], [5.303, 8.22, 20.533], [6.362, 4.741, 24.561], [1.442, -0.507, 22.755], [3.968, 2.796, 20.469], [2.554, 8.24, 23.037], [7.96, -0.341, 18.902], [9.219, 2.991, 22.557], [5.421, 9.956, 18.544], [7.189, 6.362, 15.614], [3.048, -0.282, 18.856], [9.247, 3.092, 20.442], [3.919, 1.243, 24.526], [1.492, 8.39, 18.397], [-0.033, -0.511, 24.142], [3.972, -0.507, 22.561], [9.168, 1.242, 24.517], [2.556, 1.242, 23.046], [7.803, 4.74, 23.034], [9.166, 4.745, 24.513], [6.363, 8.236, 24.562], [7.939, 4.723, 20.915], [1.11, 1.241, 24.569], [5.218, -0.513, 24.146], [3.97, 2.99, 22.562], [8.944, 6.903, 16.399], [0.903, 7.856, 16.54], [6.689, 2.988, 22.754], [3.871, 6.625, 20.396], [5.217, 6.488, 24.14], [10.469, 4.6, 20.029], [5.217, 2.989, 24.147], [7.805, 1.24, 23.039], [5.268, 6.123, 19.002], [2.713, 6.528, 18.663], [1.44, 2.991, 22.756], [5.312, 1.109, 20.52], [7.971, 1.31, 20.891], [9.217, 6.489, 22.55], [6.69, -0.511, 22.752], [3.144, 4.73, 20.853], [5.942, 7.728, 16.704], [6.75, 1.376, 19.042], [-0.035, 2.99, 24.145], [4.126, 6.332, 17.034], [2.553, 4.742, 23.04], [1.109, 4.743, 24.563], [9.221, -0.506, 22.555], [8.067, 3.022, 18.82], [3.968, 6.488, 22.556], [6.362, 1.237, 24.566], [4.207, -0.561, 20.547], [10.439, 1.496, 20.252], [8.211, 5.422, 14.196], [9.272, -0.339, 20.412], [2.76, 1.125, 20.97], [6.93, 2.753, 14.487], [5.78, 6.175, 14.11], [2.74, 8.282, 20.843], [-0.036, 6.49, 24.137], [8.338, 8.265, 20.806], [1.436, 6.491, 22.745], [3.92, 8.238, 24.512], [7.803, 8.239, 23.032], [6.793, 4.702, 18.707], [2.737, 2.704, 18.972], [6.687, 6.49, 22.744], [1.111, 8.237, 24.562], [9.319, 6.37, 20.345], [9.169, 8.241, 24.507], [3.918, 4.743, 24.517], [0.376, 6.333, 14.442], [2.431, 2.004, 12.896], [7.971, 6.364, 18.894], [4.542, 1.614, 12.812], [6.794, 8.205, 18.97], [0.496, 5.223, 16.666], [4.254, 0.051, 16.204], [5.553, 3.266, 19.343], [7.426, 6.714, 12.53], [3.28, 6.686, 15.198], [3.286, 3.937, 13.546], [5.623, 9.244, 15.168], [6.255, 5.02, 16.825], [1.994, 0.765, 14.432], [4.096, 7.031, 13.148], [0.682, 3.133, 14.258], [8.943, 2.18, 15.691], [4.818, 10.135, 11.853], [5.723, 7.993, 12.154], [1.286, 4.251, 10.924], [2.198, 9.293, 15.138], [1.54, 4.442, 18.387], [1.344, -0.125, 17.142], [0.636, 2.482, 17.652], [0.401, 1.361, 15.759], [9.109, 3.613, 13.901], [2.018, 4.774, 15.018], [10.691, 7.168, 19.241], [5.315, 3.479, 13.404], [0.475, 9.735, 19.522], [3.179, 4.613, 16.84]]}, "notes_on_the_results": {"known_limit": "Where our DFT code holds a lanthanide's 4f shell in the core, it uses pslibrary's PAW files with an added f projector. That projector was set by agreement with VASP, so a repeat in VASP isn't wholly independent. "}, "run_times": ["melt and quench of 2 cells with the learned potential PET-MAD, 64 runs (174 atoms): 3,238 to 5,021 s each on 4 vCPUs (AMD EPYC).", "r²SCAN relaxation in our DFT code, 128 runs (174 atoms): 156 to 1,093 s each on 16 vCPUs (AMD EPYC, Intel Xeon).", "HSE06 single point in our DFT code, 4 runs (174 atoms): 609 to 1,750 s each on 16 vCPUs (AMD EPYC, Intel Xeon)."]}